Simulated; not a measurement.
{"formula": "V5As", "space_group": "Cmmm", "property": "orbital make-up of the electronic states", "method": {"name": "r²SCAN, with Löwdin's projections of the states", "program": "our DFT code", "known_error": "In our tests on 61 crystals, our DFT code and VASP agreed within 0.05 eV on a centre and 1 point on a share nine times in ten, but another choice of orbitals often changes a share by 10 to 60% of itself, and typically moves a centre by 0.1 eV, or by 0.3 for an early metal's d and 0.7 for a metal's p."}, "notes": ["Our DFT code projects the states on free atoms' orbitals, made orthogonal by Löwdin's method, and our own script averages over energy, so counts and shares are approximate.", "A shell's centre is the mean energy of the middle 80% of its filled states, over all its element's atoms, and its marks are the means around their 10% and 90% points. Its count includes its share of the bonds, so a formally empty shell has one too.", "Energies are from the Fermi level, and states are counted down to −17 eV. A shell may have gaps between its marks, so its centre is a mean and needn't be a level. Weight in a distant band can pull a mark far out, and the centre too.", "Densities of states are of both spins, and are converged to about 5%, except beside narrow peaks and in dips. Those at the Fermi level are averaged over about 0.1 eV, so beside a steep edge they take in its tail.", "The rest of the states lies in shells that aren't named, such as most elements' outer s, or in no orbital, as between the atoms. Most metals' empty p shells aren't projected on, so their neighbours' counts and shares take in part of that weight."], "caution": "The crystal's structure or ground state is in some doubt; see the notes after the results.", "values": {"filled_shells": {"V 3d": {"electrons_per_atom": 4.0, "centre_eV": -1.57, "lower_mark_eV": -3.7, "upper_mark_eV": -0.4}, "As 4s": {"electrons_per_atom": 1.5, "centre_eV": -12.64, "lower_mark_eV": -13.5, "upper_mark_eV": -9.2}, "As 4p": {"electrons_per_atom": 3.8, "centre_eV": -4.92, "lower_mark_eV": -6.6, "upper_mark_eV": -2.0}}, "states_at_the_fermi_level_per_eV_per_atom": 0.55, "mean_states_per_eV_per_atom_in_ranges_from_the_fermi_level": {"−1.5 to 0 eV": 1.32, "−0.3 to 0 eV": 0.69, "0 to 0.3 eV": 0.68, "0 to 1.5 eV": 0.8}, "shares_at_the_fermi_level_percent": {"V 3d": 90, "As 4p": 1, "the rest": 8}, "states_at_the_fermi_level_per_eV_per_atom_of_its_element": {"V 3d": 0.59, "As 4s": 0.013, "As 4p": 0.04}}, "structure": {"cell": {"a": 4.095, "b": 12.174, "c": 3.199}, "sites": [["V", "2a", 0, 0, 0], ["V", "4i", 0, 0.3306, 0], ["V", "4j", 0, 0.1613, 0.5], ["As", "2c", 0.5, 0, 0.5]], "relaxed_in": "r²SCAN", "starting_structure": "a calculated one from the Alexandria database"}, "ground_state": {"method": "r²SCAN", "program": "our DFT code", "energy_above_hull_meV_per_atom": 74, "magnetic_order": "ferromagnetic"}, "notes_on_the_results": {"notes": ["Within 1.5 eV of the Fermi level the density of states, per eV and atom and averaged over about 0.1 eV, is highest (2.02) at −1.10 eV. It stays above half of that from −1.48 to −0.28 eV. Within 1.5 eV of the Fermi level it is lowest (0.55) at the Fermi level.", "The remaining notes are on the crystal's structure and ground state.", "DFT often gives a metal weak moments that the real one lacks, so this one's may not be real."]}, "run_times": {"this_property": ["Our DFT code, r²SCAN single point with density of states (6 atoms, 891 k-points, 6,069-point k-mesh for the density of states, spin-polarised): 37 s on 16 vCPUs (AMD EPYC)."]}}